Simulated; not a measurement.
{"material": "amorphous Si₇₇Zr₁₂Ba₁₁ oxynitride with 47% N", "family": "silicate glasses and oxynitrides", "design": {"base": "Si", "second": "Ba", "second_percent": 11, "third": "Zr", "third_percent": 12, "fourth": null, "fourth_percent": 0, "nitrogen": 47}, "nominal_atomic_percent": {"Ba": 4.35, "N": 28.43, "O": 32.05, "Si": 30.43, "Zr": 4.74}, "method": "One cell of this glass, which learned potentials quenched from the melt and DFT then relaxed. One cell's values scatter about the glass's. Springs kept the hot anions from pairing. So fast a quench leaves more disorder than a real glass has, and the composition may really crystallise or unmix. VASP then calculated the cells in r²SCAN+rVV10 at one k-point, without spin. A cell counts as relaxed if no force is over 0.15 eV/Å. A learned potential proposes how the ions follow a strain or a field, and directions in which it slides are pinned. That can leave one cell's modulus a fifth too high. The moduli are Voigt's averages, an upper bound. Neighbours are counted within 1.32 times the cation's usual distance to its three nearest anions, and their means are over the cations. The mean bond length averages each kind of bond's median. The formation energy is from the elements' crystals and molecules, whose runs had their own cutoff and k-meshes, with no correction. The electrons' responses are plain r²SCAN's. The spectrum is of independent electrons on a finer mesh, with the empty bands raised by HSE06's shift. Tauc's line is fitted where α is 30,000 to 200,000 per cm, and no gap is given where it ends well below the cells' lowest transitions. The index is at 633 nm, from ε∞ in a finite field, with that spectrum's dispersion.", "check_against_measurements": {"summary": "Against measurements on dense films and bulk glasses of oxides and oxynitrides, this method's mean error, and its root-mean-square error in a change, were: density 1% low and 5% (45 cases); Young's modulus 18% low and 21% (29 cases); index 1% high and 3% (34 cases); dielectric constant κ 3% low and 37% (76 cases); Tauc gap 13% low and 23% (31 cases, and 1 with no value). Over amorphous materials of all sorts, they were 1% high and 2% for 50 bond lengths, and 1% high and 13% for 53 coordination numbers. No formation energy or thermal conductivity was compared.", "properties": {"density": {"bar": "met", "least_change_taken_as_resolved": "12%"}, "Young's modulus": {"bar": "missed, with an error in a change of 21% (23% among films), against a bar of 11% and 64% for predicting no change", "least_change_taken_as_resolved": "26%"}, "refractive index": {"bar": "missed, with an error in a change of 4.1% among films, against a bar of 3.5% and 19% for predicting no change", "least_change_taken_as_resolved": "7%"}, "dielectric constant κ": {"bar": "missed, with an error in a change of 37% (45% among films), against a bar of 15% and 90% for predicting no change", "least_change_taken_as_resolved": "57%"}, "Tauc gap": {"bar": "missed, with an error in a change of 23%, against a bar of 9% and 39% for predicting no change", "least_change_taken_as_resolved": "26%"}, "mean bond length": {"bar": "missed, with an error in a change of 2.7% among films, against a bar of 2% and 22% for predicting no change", "least_change_taken_as_resolved": "4%"}, "mean coordination number": {"bar": "missed, with an error in a change of 13% (15% among films), against a bar of 10% and 69% for predicting no change", "least_change_taken_as_resolved": "17%"}}}, "atoms_in_the_cell": {"Ba": 5, "N": 28, "O": 31, "Si": 30, "Zr": 4}, "density_g_per_cm3": 3.624, "youngs_modulus_gpa": 134.378, "mean_coordination": 4.615, "mean_bond_length_angstrom": 1.987, "formation_energy_ev_per_atom": -2.146, "bulk_modulus_gpa": 98.37, "shear_modulus_gpa": 52.808, "failures": [], "structure_from_the_learned_potential": {"cubic_cell_side_angstrom": 10.851, "positions_angstrom": {"Ba": [[8.412, 10.817, 4.674], [7.901, 5.509, 6.732], [4.958, 8.302, 3.942], [8.754, 9.161, 1.46], [4.536, 0.965, 6.755]], "N": [[3.628, 8.528, 1.021], [3.232, 6.312, 2.854], [9.28, 1.21, 8.456], [0.661, 5.119, 2.792], [9.092, 2.654, 5.805], [10.752, 9.944, 7.336], [7.547, 3.392, 8.059], [5.019, 6.132, 0.515], [7.736, 6.382, 10.204], [5.2, 9.256, 6.756], [5.655, 1.174, 1.288], [6.168, 8.656, 10.485], [3.56, 10.426, 9.67], [0.871, 3.373, 4.743], [2.144, 5.38, 6.561], [7.777, 4.697, 1.103], [4.114, 4.354, 5.143], [3.884, 7.743, 9.141], [3.777, 10.649, 2.971], [1.715, 8.831, 2.604], [2.612, 9.039, 7.407], [5.192, 4.138, 2.488], [1.843, 0.224, 0.853], [0.467, 2.504, 1.921], [10.036, 8.775, 4.085], [2.746, 4.38, 0.934], [1.538, 6.673, 0.621], [9.356, 4.045, 3.481]], "O": [[7.713, 10.746, 10.394], [7.811, 2.068, 3.219], [1.254, 8.732, 9.823], [9.971, 7.293, 10.803], [4.391, 6.727, 6.563], [10.475, 4.855, 0.357], [9.192, 6.544, 2.124], [4.384, 4.407, 7.982], [7.961, 9.66, 6.966], [6.807, 3.903, 4.73], [1.109, 0.764, 9.162], [10.0, 0.693, 0.352], [7.913, 2.382, 10.555], [8.781, 8.71, 9.149], [10.672, 4.331, 7.191], [9.501, 7.677, 6.77], [5.877, 3.952, 10.286], [7.065, 7.777, 5.342], [3.2, 2.1, 10.015], [9.921, 6.171, 4.768], [0.943, 7.751, 5.805], [5.151, 1.933, 4.015], [0.558, 1.744, 6.85], [10.79, 10.82, 2.759], [7.041, 1.195, 6.505], [5.811, 1.567, 9.157], [0.561, 6.474, 8.723], [6.397, 10.4, 3.328], [1.398, 10.132, 5.038], [6.823, 7.539, 7.986], [1.778, 4.274, 9.017]], "Si": [[6.774, 2.863, 9.378], [6.725, 8.586, 6.67], [4.138, 8.124, 7.418], [2.83, 9.973, 1.816], [5.237, 3.597, 4.109], [0.399, 0.947, 1.477], [2.403, 0.707, 10.167], [9.094, 5.848, 0.509], [9.312, 9.052, 7.651], [8.236, 3.16, 4.356], [8.155, 2.075, 7.234], [1.273, 9.244, 6.423], [9.888, 5.616, 3.234], [6.564, 5.401, 0.145], [0.608, 9.581, 3.658], [0.612, 7.266, 10.174], [0.13, 3.425, 3.193], [5.222, 0.604, 2.881], [10.779, 3.061, 6.116], [2.722, 9.035, 9.15], [0.013, 0.719, 7.991], [1.133, 5.058, 1.091], [8.815, 1.038, 10.129], [3.848, 5.153, 6.674], [10.241, 7.67, 5.289], [4.69, 7.767, 10.709], [7.359, 7.898, 9.5], [2.45, 7.486, 1.82], [4.039, 5.21, 1.774], [1.078, 5.168, 7.877]], "Zr": [[5.637, 0.028, 10.472], [3.508, 3.976, 9.865], [6.839, 2.932, 1.638], [2.166, 5.046, 4.515]]}}, "structure_relaxed_by_dft": {"cubic_cell_side_angstrom": 10.843, "positions_angstrom": {"Ba": [[8.36, 10.767, 4.67], [7.9, 5.512, 6.738], [4.921, 8.3, 3.943], [8.83, 9.149, 1.432], [4.521, 1.025, 6.774]], "N": [[3.613, 8.508, 1.022], [3.215, 6.297, 2.853], [9.278, 1.22, 8.46], [0.645, 5.12, 2.791], [9.098, 2.644, 5.81], [10.742, 9.94, 7.337], [7.54, 3.396, 8.058], [5.011, 6.122, 0.515], [7.727, 6.367, 10.17], [5.19, 9.276, 6.759], [5.651, 1.211, 1.284], [6.156, 8.648, 10.473], [3.567, 10.406, 9.681], [0.865, 3.372, 4.744], [2.15, 5.356, 6.555], [7.755, 4.695, 1.08], [4.112, 4.333, 5.148], [3.875, 7.729, 9.132], [3.761, 10.657, 2.963], [1.705, 8.82, 2.596], [2.604, 9.035, 7.407], [5.193, 4.139, 2.491], [1.851, 0.235, 0.85], [0.505, 2.535, 1.906], [10.035, 8.776, 4.076], [2.746, 4.358, 0.938], [1.539, 6.638, 0.604], [9.334, 4.032, 3.473]], "O": [[7.722, 10.739, 10.409], [7.821, 2.03, 3.24], [1.243, 8.718, 9.819], [9.961, 7.264, 10.787], [4.39, 6.734, 6.545], [10.459, 4.83, 0.342], [9.166, 6.53, 2.113], [4.406, 4.425, 7.98], [7.949, 9.677, 7.001], [6.807, 3.897, 4.726], [1.122, 0.754, 9.157], [10.005, 0.714, 0.363], [7.909, 2.388, 10.553], [8.779, 8.702, 9.159], [10.659, 4.323, 7.19], [9.485, 7.679, 6.767], [5.861, 3.944, 10.272], [7.073, 7.837, 5.317], [3.214, 2.099, 9.977], [9.874, 6.173, 4.765], [0.934, 7.742, 5.801], [5.156, 1.93, 4.003], [0.577, 1.742, 6.857], [10.802, 10.838, 2.763], [7.026, 1.208, 6.49], [5.817, 1.555, 9.148], [0.559, 6.464, 8.701], [6.378, 10.376, 3.291], [1.403, 10.128, 5.035], [6.81, 7.546, 7.97], [1.786, 4.262, 9.013]], "Si": [[6.767, 2.859, 9.377], [6.714, 8.611, 6.67], [4.136, 8.131, 7.414], [2.827, 9.961, 1.807], [5.236, 3.592, 4.11], [0.42, 0.969, 1.479], [2.419, 0.708, 10.157], [9.074, 5.821, 0.495], [9.305, 9.05, 7.659], [8.239, 3.14, 4.371], [8.146, 2.075, 7.232], [1.267, 9.24, 6.424], [9.862, 5.608, 3.23], [6.55, 5.395, 0.125], [0.613, 9.583, 3.657], [0.61, 7.242, 10.158], [0.122, 3.427, 3.192], [5.208, 0.612, 2.864], [10.777, 3.049, 6.117], [2.714, 9.023, 9.151], [0.016, 0.719, 7.993], [1.126, 5.016, 1.088], [8.816, 1.044, 10.129], [3.858, 5.157, 6.664], [10.219, 7.667, 5.283], [4.682, 7.759, 10.702], [7.35, 7.891, 9.49], [2.43, 7.466, 1.81], [4.032, 5.196, 1.78], [1.08, 5.153, 7.868]], "Zr": [[5.643, 0.023, 10.471], [3.516, 3.984, 9.865], [6.86, 2.927, 1.677], [2.159, 5.03, 4.514]]}}, "run_times": ["melt and quench on the learned potential PET-MAD-S 1.6 (with VASP's single points, to correct its pressure), 6 runs (98 to 99 atoms): 5,404 to 7,502 s each on 4 vCPUs (AMD EPYC).", "r²SCAN+rVV10 relaxation in VASP, 6 runs (98 to 99 atoms): 355 to 1,471 s each on 16 vCPUs (AMD EPYC).", "r²SCAN response to a field in VASP, 4 runs (98 to 99 atoms): 1,247 to 1,582 s each on 16 vCPUs (AMD EPYC).", "r²SCAN+rVV10 force constants in VASP, 4 runs (98 to 99 atoms): 476 to 1,558 s each on 16 vCPUs (AMD EPYC).", "r²SCAN+rVV10 elastic constants in VASP, 6 runs (98 to 99 atoms): 792 to 1,248 s each on 16 vCPUs (AMD EPYC, Intel Xeon).", "HSE06 levels in VASP, 4 runs (98 to 99 atoms): 211 to 470 s each on 16 vCPUs (AMD EPYC).", "r²SCAN optical spectrum in VASP, 4 runs (98 to 99 atoms): 476 to 793 s each on 16 vCPUs (AMD EPYC).", "r²SCAN response to a field in VASP (again, by damped steps, as the Born charges had missed their sum rule) (99 atoms): 1,949 s on 16 vCPUs (AMD EPYC)."]}